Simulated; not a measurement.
{"material": "amorphous Si₅₁Y₂₅La₁₈Zr₆ oxide", "nominal_atomic_percent": {"La": 6.46, "O": 64.09, "Si": 18.31, "Y": 8.98, "Zr": 2.15}, "how_its_cells_were_made": "The learned potential PET-MAD-S 1.6 cooled 6 melts of about 101 atoms (starting temperature 3900 to 4500 K) at 86 to 98 K/ps, with its pressure corrected to DFT's, to 45% of their starting temperature, and then to 300 K in a few ps. VASP, in r²SCAN+rVV10 without spin, then relaxed each glass's atoms and volume at 0 K. Springs kept the hot anions from pairing. So fast a quench leaves more disorder than a real glass has, and the composition may really crystallise or unmix.", "cell": "Number 6 of 6. One cell's values scatter about the glass's.", "atoms_in_the_cell": {"La": 6, "O": 66, "Si": 19, "Y": 10, "Zr": 2}, "structure": {"method": "A learned potential's quench, last relaxed in r²SCAN+rVV10 by our DFT code.", "cubic_cell_side_angstrom": 11.238, "positions_angstrom": {"La": [[10.98, 7.74, 1.48], [3.8, 0.05, 7.11], [10.9, 6.23, 5.63], [1.64, 8.32, 9.14], [4.66, 9.43, 0.98], [4.4, 4.14, 5.49]], "O": [[8.5, 9.9, 9.38], [4.97, 11.09, 3.08], [1.03, 2.06, 3.61], [10.89, 8.32, 7.56], [1.87, 5.58, 6.04], [8.65, 6.84, 6.73], [6.99, 8.64, 7.67], [6.65, 5.88, 8.81], [4.4, 1.11, 0.71], [11.18, 3.84, 5.02], [6.29, 10.46, 10.89], [6.06, 10.73, 6.1], [0.24, 1.52, 6.04], [2.8, 10.81, 4.9], [3.29, 2.36, 10.03], [6.73, 5.82, 3.2], [11.07, 9.52, 5.22], [0.22, 10.18, 1.74], [9.37, 4.96, 3.6], [5.7, 3.82, 7.34], [6.51, 8.48, 2.18], [7.33, 0.66, 4.03], [8.58, 6.92, 1.2], [8.25, 3.67, 8.22], [0.28, 10.8, 7.68], [10.89, 7.62, 10.34], [3.73, 6.22, 4.12], [7.34, 8.38, 5.01], [3.64, 9.38, 8.27], [3.95, 8.82, 3.41], [4.46, 3.46, 2.93], [5.26, 1.86, 5.15], [2.43, 2.86, 1.25], [7.76, 1.34, 6.4], [1.66, 1.65, 8.26], [2.15, 4.78, 2.81], [7.26, 1.8, 0.94], [11.12, 5.39, 1.01], [8.5, 9.49, 0.77], [9.1, 10.19, 6.72], [7.91, 1.21, 9.21], [0.93, 6.88, 3.66], [4.36, 7.35, 10.86], [9.21, 8.58, 3.0], [9.68, 2.5, 2.06], [3.9, 5.01, 0.8], [9.92, 0.49, 4.04], [3.15, 6.69, 8.1], [7.94, 4.28, 1.37], [9.19, 5.71, 9.89], [2.58, 10.72, 2.32], [0.85, 3.58, 9.96], [5.8, 6.81, 6.28], [10.26, 1.94, 8.35], [2.19, 9.33, 0.08], [0.6, 5.88, 8.24], [1.94, 6.29, 10.6], [2.55, 2.8, 5.7], [7.35, 3.31, 3.7], [5.58, 0.39, 8.48], [9.23, 2.92, 10.67], [2.71, 7.1, 1.75], [6.4, 3.68, 10.02], [1.74, 0.65, 0.15], [7.09, 7.99, 10.34], [2.7, 4.12, 8.14]], "Si": [[8.56, 2.77, 0.93], [8.9, 2.47, 9.11], [10.65, 9.7, 6.77], [7.86, 4.71, 3.02], [3.33, 4.01, 1.97], [2.07, 3.01, 9.12], [1.09, 2.66, 5.12], [7.24, 7.6, 6.41], [6.69, 4.26, 8.5], [8.09, 8.31, 1.85], [2.96, 1.7, 0.27], [7.59, 9.52, 10.66], [1.6, 10.5, 1.0], [3.64, 10.38, 3.6], [2.42, 6.39, 3.24], [2.09, 5.56, 7.63], [6.51, 0.9, 5.43], [0.23, 1.19, 7.63], [3.22, 6.42, 0.31]], "Y": [[5.58, 7.44, 4.02], [11.21, 3.95, 2.6], [5.85, 1.78, 2.71], [0.66, 11.1, 3.83], [5.11, 7.58, 8.53], [8.64, 10.07, 4.46], [5.95, 1.52, 10.31], [7.31, 5.79, 11.0], [9.08, 2.28, 4.61], [9.05, 7.65, 8.83]], "Zr": [[7.39, 10.92, 7.84], [11.15, 5.43, 10.27]]}}, "density": {"method": "The volume that VASP's r²SCAN+rVV10 gave after the learned potential's quench.", "known_error": "It was 4% from the measured density (root mean square) in 45 oxide glasses and dense films.", "g_per_cm3": 4.09}, "thermal_conductivity": {"method": "Calculated by the harmonic theory of Allen and Feldman, in r²SCAN+rVV10 without spin, by our plane-wave PAW DFT code. That relaxed the cell's atoms again at its volume, to 0.003 eV/Å, and found its force constants by perturbation theory, at 500 eV and Γ. They were interpolated to 4×4×4 wavevectors, with the long-ranged forces of the Born charges. A mode's diffusivity sums its couplings to the others by the heat flux, and we gave that sum's delta function a Gaussian's standard deviation of 1.2 meV, which is four spacings of the lower half of the modes. The modes have Bose–Einstein statistics, and the structure is frozen at every temperature. Anharmonicity, the long free paths of sound waves, any electrons' heat and a film's interfaces are left out.", "known_error": "It usually reads low, and it failed its check on films. For about 55 bulk oxide glasses at room temperature, it gave a median 0.8 of the measured value, and 0.65 to 1.1 for eight in ten. About a quarter of those were measured as diffusivities, which we multiplied by our own heat capacities. For 19 oxide and nitride films the median was 0.8 too, but that range was 0.5 to 1.6, and it predicted the changes between one laboratory's films no better than assuming none. In–Zn and In–Ga–Zn oxides read 0.45 to 0.75, and no oxide of Hf or Zr could be checked. Other temperatures are nearly unchecked, and the cold values can be much lower still, as Si₃N₄'s was at 100 K.", "at_300_k_w_per_m_k": 0.68, "along_x_y_and_z_at_300_k_w_per_m_k": [0.611, 0.693, 0.737], "by_temperature_w_per_m_k": {"100 K": 0.374, "150 K": 0.5, "200 K": 0.583, "250 K": 0.639, "300 K": 0.68, "400 K": 0.734, "500 K": 0.766, "600 K": 0.787}}, "dielectric_response": {"method": "Perturbation theory in r²SCAN+rVV10 by our DFT code, on a shifted 2×2×2 mesh, with the ions' part from the harmonic modes at Γ. One soft mode can dominate that part in a cell.", "known_error": "These weren't themselves checked against measurements. In 356 oxide cells both constants were a median 2% above those of a method in VASP, whose static constant erred by about 25% against measured oxides. That one was 1.6 to 1.8 times too high for five of nine films with much La or Zr, and only 0.4 to 0.6 of the four highest measured constants, those of Nb₂O₅, SrTa₂O₆, LaLuO₃ and a bismuth borate.", "electronic_dielectric_constant": 3.13, "static_dielectric_constant": 12.6, "mean_born_charges_e": {"La": 4.03, "O": -1.99, "Si": 3.18, "Y": 3.71, "Zr": 4.72}}, "run_times": ["r²SCAN+rVV10 relaxation, perturbation theory with a field and Allen–Feldman sums in our DFT code (103 atoms): 670 s on 16 vCPUs (AMD EPYC)."]}